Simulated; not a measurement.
{"formula": "Ba4CuSb3O12", "space_group": "Im-3m", "property": "dielectric response", "method": {"name": "PBEsol perturbation theory, at 0 K", "program": "dft", "known_error": "In our tests of PBEsol on magnetic insulators, nearly all with a U, the electronic permittivity was typically 17% above the measured one (17 crystals, whose mean errors ran from 5 to 40%), and the static one typically 15% off, mostly too high, and at worst by about 43% (19, many measured at room temperature)."}, "notes": ["HSE06, or a U, can also open a gap in a crystal that is really a metal, and an insulator's response then doesn't apply to it.", "The remaining notes are on the crystal's structure and ground state.", "r²SCAN binds monovalent Cu in oxides too weakly against divalent Cu and the metal, by about 0.1 eV for each Cu atom in our test against measurement. So it makes Cu₂O unstable against CuO and Cu, though the real one is stable.", "Without a U, r²SCAN can turn an insulating oxide or halide with moments into a metal.", "r²SCAN can give a metal moments that are too large, or that the real one lacks, and can choose the wrong order."], "caution": "Some of these results are doubtful; see the notes after them.", "values": {"static_permittivity": null, "electronic_permittivity": null, "ionic_permittivity": null, "refractive_index": null, "principal_refractive_indices": null, "birefringence": null, "reflectance_below_the_gap": null, "electronic_polarisability_Å3_per_formula_unit": null, "static_permittivity_tensor": null, "electronic_permittivity_tensor": null, "born_charges_e": null, "infrared_active_frequencies_cm-1": null, "permittivity_that_each_adds": null, "other_optical_frequencies_cm-1": null, "highest_polar_longitudinal_frequency_cm-1": null}, "structure": {"cell": {"a": 8.258}, "sites": [["Ba", "8c", 0.25, 0.25, 0.25], ["Cu", "2a", 0, 0, 0], ["Sb", "6b", 0, 0.5, 0.5], ["O", "12d", 0.25, 0, 0.5], ["O", "12e", 0.2659, 0, 0]], "relaxed_in": "r²SCAN", "starting_structure": "a calculated one from the Alexandria database"}, "ground_state": {"method": "r²SCAN", "program": "dft", "energy_above_hull_meV_per_atom": 2, "magnetic_order": "ferromagnetic", "kind_of_order_is_decided_in_this_method": false}, "notes_on_the_results": {"notes": ["No permittivity is given. In r²SCAN the gap is under 0.3 eV, so the crystal was relaxed again in PBEsol. These results are for that crystal, and the structure that is given is the one from which it began. The new cell is 1.2% smaller. In PBEsol the crystal has no gap, so it screens a steady field completely.", "The crystal has no gap in r²SCAN, and a separate run found one of 0.16 eV in HSE06. That gap is without spin–orbit coupling, which could narrow or close it.", "The remaining notes are on the crystal's structure and ground state.", "The magnetic order is undecided, since no order with opposed spins was tried."]}, "run_times": {"this_property": ["PBEsol single point, 2 runs (20 atoms, spin-polarised): 15 s (32 k-points) and 21 s (7×7×7 k-mesh) on 4 vCPUs (AMD EPYC).", "PBEsol relaxation (20 atoms, 6×6×6 k-mesh, spin-polarised, 5 steps): 10 s on 16 vCPUs (AMD EPYC).", "PBEsol single point with band energies, 3 runs (20 atoms, 7×7×7 k-mesh, spin-polarised): from 12 s (bands at 17 k-points) to 28 s (bands at 133 k-points) on 16 vCPUs (AMD EPYC), summing to 55 s.", "PBEsol single point with band energies (20 atoms, 7×7×7 k-mesh, bands at 6 k-points, spin-polarised): 25 s on 4 vCPUs (AMD EPYC).", "Together these used 21 vCPU-minutes."]}}